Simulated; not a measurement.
{"formula": "Co2(PO4)Cl", "space_group": "C2/c", "property": "electric field gradients and quadrupole couplings", "method": {"name": "r²SCAN+U (U = 2.3 eV on Co)", "program": "dft", "known_error": "In our tests on 74 crystals, none a known magnet or with a U, 83 quadrupole couplings lay typically 10% from the measured ones, but small ones can be far off, and in four salts with nearly degenerate d orbitals Fe's Mössbauer splittings were mostly 1.6 to 3 times too large."}, "notes": ["The gradients are for atoms at rest. Vzz is the tensor's principal value of largest size. A coupling is the size of eQVzz/h, for the isotope's tabulated quadrupole moment Q (Stone, IAEA, INDC(NDS)-0833, 2021). A site's number counts its element's sites in the structure's order.", "The gradients are those of the magnetic state, whose order, uneven filling of the orbitals or slight distortion can give a site a gradient or an asymmetry that the structure's symmetry forbids. Where it makes a site's atoms differ, the largest is given. An NQR line leaves out the hyperfine field of that order, which would split it.", "The remaining notes are on the crystal's structure and ground state.", "In our tests on oxides, the gap in r²SCAN with a U missed measured ones by 0.5 eV on average, and was about as often too wide as too narrow.", "r²SCAN+U can choose the wrong magnetic order, or give one to a crystal that really has none."], "caution": "The crystal's structure or ground state is in some doubt; see the notes after the results.", "values": {"sites": {"Co1": {"Vzz_1e21_V_per_m2": -9.09, "asymmetry": 0.63, "isotope": "59Co", "quadrupole_coupling_size_MHz": 92.3, "highest_NQR_line_MHz": 19.0}, "Co2": {"Vzz_1e21_V_per_m2": -11.2, "asymmetry": 0.07, "isotope": "59Co", "quadrupole_coupling_size_MHz": 114, "highest_NQR_line_MHz": 24.3}, "Co3": {"Vzz_1e21_V_per_m2": -11.2, "asymmetry": 0.15, "isotope": "59Co", "quadrupole_coupling_size_MHz": 114, "highest_NQR_line_MHz": 24.4}, "P": {"Vzz_1e21_V_per_m2": -2.45, "asymmetry": 0.52}, "O1": {"Vzz_1e21_V_per_m2": 8.52, "asymmetry": 0.22, "isotope": "17O", "quadrupole_coupling_size_MHz": 5.28, "highest_NQR_line_MHz": 1.57}, "O2": {"Vzz_1e21_V_per_m2": 9.24, "asymmetry": 0.57, "isotope": "17O", "quadrupole_coupling_size_MHz": 5.72, "highest_NQR_line_MHz": 1.63}, "O3": {"Vzz_1e21_V_per_m2": 9.33, "asymmetry": 0.59, "isotope": "17O", "quadrupole_coupling_size_MHz": 5.78, "highest_NQR_line_MHz": 1.64}, "O4": {"Vzz_1e21_V_per_m2": 9.92, "asymmetry": 0.05, "isotope": "17O", "quadrupole_coupling_size_MHz": 6.14, "highest_NQR_line_MHz": 1.84}, "Cl": {"Vzz_1e21_V_per_m2": 5.59, "asymmetry": 0.46, "Vzz_axis": "at 16° to its shortest bond (to Co)", "isotope": "35Cl", "quadrupole_coupling_size_MHz": 11.0, "highest_NQR_line_MHz": 5.72}}}, "structure": {"cell": {"a": 13.573, "b": 9.146, "c": 9.243, "beta": 133.08}, "sites": [["Co", "4a", 0, 0, 0], ["Co", "4e", 0, 0.2719, 0.25], ["Co", "8f", 0.181, 0.2574, 0.1732], ["P", "8f", 0.2327, 0.0084, 0.4847], ["O", "8f", 0.1239, 0.096, 0.2861], ["O", "8f", 0.153, 0.0709, 0.0257], ["O", "8f", 0.1692, 0.381, 0.346], ["O", "8f", 0.1895, 0.4059, 0.032], ["Cl", "8f", 0.0737, 0.2646, 0.5765]], "relaxed_in": "r²SCAN+U (U = 2.3 eV on Co)", "starting_structure": "a measured one from the Crystallography Open Database"}, "ground_state": {"method": "r²SCAN+U", "program": "dft", "energy_above_hull_meV_per_atom": 0, "magnetic_order": "ferrimagnetic", "kind_of_order_is_decided_in_this_method": false}, "notes_on_the_results": {"notes": ["By Löwdin's projections, Cl's p orbital along the axis of Vzz holds 1.82 electrons, and the two across it 1.89 each on average. These counts move charge from anions to cations, so they compare only between sites with like neighbours, and to about 0.03 electron. In our tests an imbalance of under 0.2 electron followed the gradient poorly.", "The remaining notes are on the crystal's structure and ground state.", "The magnetic order is undecided, since the lowest states are too close to rank with confidence. Its opposed Co moments are equal, as in an antiferromagnet, and it counts as ferrimagnetic only because no symmetry relates their sites.", "The electrons with a U may settle in several states, and this is the lowest that a search found in this cell."]}, "run_times": {"this_property": ["r²SCAN+U single point with electric field gradients (32 atoms, 105 k-points, spin-polarised): 2.0 min on 16 vCPUs (AMD EPYC).", "r²SCAN+U single point (32 atoms, 105 k-points, spin-polarised): 2.7 min on 16 vCPUs (AMD EPYC).", "Together these used 75 vCPU-minutes."]}}